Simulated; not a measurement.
{"fragment": "SiH2Cl", "formula": "SiH2Cl", "covered_by": "N(CH3)2*, 5 in the cell, or 3.7 a nm²", "face": "Mo₃Si(110)", "about": "Part of a network of reactions for the thermal atomic layer deposition of Mo3Si on itself. The slab was cut from the crystal at rev-vdW-DF2's lattice (a = 4.891 Å), and is 6.7 Å thick, with its lowest 44% of atoms held and Si outermost. In rev-vdW-DF2 it had the lowest surface energy of 15 endings of 5 low-index faces that aren't polar, each in its smallest cell, at chemical potentials midway between those of the film's equilibria with its two neighbouring solids. In rev-vdW-DF2's tests of this slab with Cl, CO and an adatom, a finer k-mesh than the energies' moved an energy of adsorption by up to 0.008 eV (0.5%), a wider cell (where the site was the same) by 0.005 eV (0.3%), and more held layers by 0.05 eV (3.1%), where the percentages are of those energies' mean size.", "method": "Plane-wave PAW DFT in our DFT code. rev-vdW-DF2 made the structures and vibrations, from starts that learned potentials proposed, and r²SCAN+rVV10, optB88-vdW and RPBE are single points on those structures. optB88-vdW is close kin to rev-vdW-DF2, so their agreement shows little. RPBE has no dispersion, so it binds large fragments too weakly, to the slab and to each other. A star marks what is adsorbed. Energies are electronic, with no zero-point energy unless they say so. PET-MAD ran with D3 dispersion. The slab is Mo48Si24, with its lowest 32 atoms held, in a cell of 1.35 nm² by 22.5 Å, with a dipole correction. Its k-mesh is 2×2 shifted for structures and 3×3 shifted for energies, which are extrapolated from a Gaussian smearing of 0.2 eV. Each energy had a search for lower electronic states. rev-vdW-DF2's also tested for a magnet, and the other methods have spin only where it found one. In a bond or a structure the slab's atoms are marked (s) and the layer's (l), and z is from the slab's highest atom under the layer alone. Atoms count as bonded within 1.22 times the sum of their covalent radii plus 0.1 Å, and hollows of different stacking aren't told apart. Wavenumbers are with the slab held still, so by the reduced mass the stretch of a bond to one of its atoms is too low, by up to about half where that atom is much the lighter. The layer is held still too, so the stretch of a heavy atom's bond to one of its light atoms can be several times too low. The layer's copies are spectators, and whatever the equation names is added to them. Every structure has that same count, which stay whole on the slab but are arranged anew, and its energy is taken against the layer alone, as its own search arranged it, which needn't be the lowest way. What is added can squeeze the spectators into the rest of a small cell, which can cost more than on a wide face at this coverage. Only a metal atom that is added, bare or in a complex, may bond to spectators, and not if one of its ligands is their like. Any other bond to one counts as another species, and so as another step. Whether such a layer would form, or last at a process's temperature, isn't tested here.", "the_layer_alone_in_rev-vdW-DF2": {"copies_by_their_bonds": {"N to 1 Mo and 1 Si": 3, "N to 1 Si": 2}}, "known_errors": ["Against 9 binding energies of H, O and small molecules on Ru, Rh and Ir, derived from measurements, the mean absolute error was 0.33 eV (29% of the mean size) in rev-vdW-DF2, 0.49 (43%) in r²SCAN+rVV10, 0.33 (29%) in optB88-vdW and 0.29 (25%) in RPBE. In rev-vdW-DF2, all of them were too strong. RPBE's error is mostly that of NH₃ and two alkanes, which it binds too weakly or not at all. In rev-vdW-DF2, 7 differences between them of over 0.2 eV (0.61 on average) were 25% off, and 100% had the right sign. So rev-vdW-DF2 missed our pass mark (0.2 eV and 25%, with differences under 50% off and 85% right in sign). Trends between faces are barely tested. No measured case had a halogen, a precursor or a large ligand, or was on Mo or a compound.", "That check is of clean faces. Among spectators only two values were checked, water's binding among O on Ru and CO's barrier to burning among O on Rh (with 0.44 of a layer, against the measured 0.5), and the mean absolute error was 0.18 eV (20% of the mean size) in rev-vdW-DF2, 0.33 (37%) in r²SCAN+rVV10, 0.18 (21%) in optB88-vdW and 0.27 (30%) in RPBE. These are too few for a pass.", "A lower arrangement may exist. A fragment that is no step's reactant has seldom had such a start.", "Of 161 random states and tops on covered faces, a search twice as long from another seed found one lower by over 0.1 eV for 29 (18%), by 1.12 eV at most, and only a higher one for 25. It found one for 1 of the 2 that had none.", "In 14 random cases with no spin in the narrower cells, VASP's r²SCAN+rVV10 gave the saddles' heights over their two ends within 0.008 eV of this program's on average (1.0% of their mean size), and 0.04 eV at worst."], "search": "The learned potential PET-MAD relaxed 64 starts, and then 32 changes to the lowest. Some were set aside, as it bonded to a spectator (3 starts); it broke up (3 starts); a spectator rose out of contact with the slab (1 start). Another learned potential relaxed the lowest again. DFT relaxed 5 of the proposed structures.", "reaction": "SiH4(g) + HCl(g) → SiH2Cl* + 1.5 H2(g)", "its_energy_eV": {"covered": {"rev-vdW-DF2": -1.66, "r²SCAN+rVV10": -1.78, "optB88-vdW": -1.74, "RPBE": -0.89, "range": "0.89 eV, 59% of their mean size (0.12 eV without RPBE)", "signs": "agree"}, "clean": {"rev-vdW-DF2": -1.98, "r²SCAN+rVV10": -2.02, "optB88-vdW": -1.93, "RPBE": -1.35}}, "rise_from_the_clean_face_eV": {"rev-vdW-DF2": 0.32, "r²SCAN+rVV10": 0.24, "optB88-vdW": 0.19, "RPBE": 0.46, "range": "0.27 eV, 89% of their mean size (0.13 eV without RPBE)", "signs": "agree"}, "in_rev-vdW-DF2": {"bonded": "Si to 2 Mo and 2 Si; H to 1 Mo", "bonded_on_the_clean_face": "Si to 2 Mo and 2 Si; H to 1 Mo", "bonds_to_the_slab_Å": {"Si1–Mo(s)": [2.49, 2.79], "Si1–Si(s)": [2.7, 2.82], "H3–Mo(s)": [1.86]}, "own_bonds_Å": {"Si1–H2": 1.51, "Si1–H3": 1.68, "Si1–Cl4": 2.17}, "bader_charge_e": -0.47, "bader_charges_e": {"Si1": 1.47, "H2": -0.63, "H3": -0.56, "Cl4": -0.75}, "work_function_eV": {"the_layer_alone": 3.42, "with_it": 4.05}, "wavenumbers_cm-1": "71 87 142 203 272 414 581 659 768 1276 1429 2028", "to_the_nearest_spectators_Å": ["H3–H(l) 2.50", "Cl4–H(l) 2.74", "Cl4–H(l) 2.99"], "structure_Å": "Si1 0.00 0.00 1.49; H2 1.13 0.15 2.49; H3 0.48 -1.59 1.21; Cl4 -1.57 -0.32 2.95; Mo(s) 0.42 -1.75 -0.64; Mo(s) -0.39 1.21 -0.66; Si(s) -2.00 -0.91 -0.27; Si(s) 2.03 0.39 -0.25; H(l) 1.58 -2.75 3.12; H(l) -1.80 -2.99 2.38; H(l) -3.52 -1.98 1.41"}, "run_times": ["a search for a fragment's layers with the learned potential PET-MAD (162 atoms): 3,865 s on 16 vCPUs (AMD EPYC).", "anneals by molecular dynamics, and relaxations with a learned potential, and not DFT (117 atoms): 123 s on one shared H100.", "relaxations with a learned potential, and not DFT, 2 runs (117 to 121 atoms): 1 to 2 s each on one shared H100.", "rev-vdW-DF2 relaxation of a slab in our DFT code, 10 runs (117 to 121 atoms): 148 to 439 s each on 16 vCPUs (AMD EPYC, Intel Xeon).", "rev-vdW-DF2 single point on a slab in our DFT code, with a search for lower electronic states, 4 runs (117 to 121 atoms): 31 to 609 s each on 16 vCPUs (AMD EPYC, Intel Xeon).", "a search for a fragment's poses with the learned potential PET-MAD (76 atoms): 143 s on 16 vCPUs (AMD EPYC).", "a search for a fragment's poses among spectators with the learned potential PET-MAD (121 atoms): 616 s on 16 vCPUs (AMD EPYC).", "r²SCAN+rVV10 single point on a slab in our DFT code, with a search for lower electronic states, 2 runs (117 to 121 atoms): 151 to 651 s each on 16 vCPUs (AMD EPYC, Intel Xeon).", "optB88-vdW single point on a slab in our DFT code, with a search for lower electronic states, 2 runs (117 to 121 atoms): 50 to 82 s each on 16 vCPUs (AMD EPYC).", "RPBE single point on a slab in our DFT code, with a search for lower electronic states, 2 runs (117 to 121 atoms): 68 to 73 s each on 16 vCPUs (Intel Xeon).", "rev-vdW-DF2 force constants of an adsorbate by finite differences in our DFT code (121 atoms): 529 s on 16 vCPUs (Intel Xeon)."]}